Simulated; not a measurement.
{"formula": "Ba2InUO6", "space_group": "I4/m", "property": "magnetic ground state among collinear orders", "method": {"name": "r²SCAN+U (U = 1 eV on uranium)", "program": "dft", "known_error": "On oxides and halides of Ce and uranium we have tested it on only two measured magnets, which are too few to give its error."}, "notes": ["The moments are spins alone, and a site's is that within a sphere whose radius is about 0.4 of its atom's shortest bond.", "The values with spin–orbit coupling rest on a further run, with no atom moved and the spins started along c. All the others leave it out. A small change in an actinide's spin doesn't show that the coupling matters little.", "The moments on uranium are the spins alone, without the orbital moment, which opposes the spin and is usually as large or larger. The real moments on uranium, and their order, may be quite different, or they may vanish.", "In our tests on UO₂, CeO₂ and CeF₃, the gap in r²SCAN+U was about 1 to 3 eV too narrow (against the measured gaps in Chen and Kaltsoyannis, J. Phys. Chem. C 126, 11426, 2022; Lukens et al., Chemical Science, 2023; and Itoh et al., Journal of Luminescence, 2009).", "With spin–orbit coupling a gap in r²SCAN+U is usually too narrow, so it needn't be nearer the real one than the gap without."], "caution": "Some of these results are doubtful; see the notes after them.", "structure": {"cell": {"a": 6.041, "c": 8.636}, "sites": [["Ba", "4d", 0, 0.5, 0.25], ["In", "2a", 0, 0, 0], ["U", "2b", 0, 0, 0.5], ["O", "4e", 0, 0, 0.2516], ["O", "8h", 0.2144, 0.2888, 0]], "relaxed_in": "r²SCAN+U (U = 1 eV on uranium)", "starting_structure": "a calculated one from the Alexandria database"}, "values": {"magnetic_order": "antiferromagnetic", "kind_of_order_is_decided_in_this_method": true, "net_moment_μB_per_formula_unit": 0.0, "site_moments_μB": {"U": [0.89, -0.89]}, "with_spin_orbit": {"sizes_of_spin_moments_μB": {"U": 0.83}}, "without_it_on_the_same_k_points": {"sizes_of_spin_moments_μB": {"U": 0.89}}, "list_of_orders": [{"order": "the ground state's order (spins opposed in none of the U–U pairs at 6.04 Å and all at 6.07 Å)", "energy_meV_per_magnetic_atom": -1.4}, {"order": "spins opposed in all of the U–U pairs at 6.04 Å and half at 6.07 Å", "energy_meV_per_magnetic_atom": -1.1}, {"order": "spins opposed in half of the U–U pairs at 6.04 Å and half at 6.07 Å", "energy_meV_per_magnetic_atom": -0.8}, {"order": "parallel spins", "energy_meV_per_magnetic_atom": 0}]}, "ground_state": {"method": "r²SCAN+U", "program": "dft", "energy_above_hull_meV_per_atom": 0}, "notes_on_the_results": {"notes": ["By their coarse meshes of k-points, the list's energies can be several meV off.", "Spins are parallel out to 6.04 Å, and opposed in all of the U–U pairs at 6.07 Å and in none at 8.54 Å. The spins form alternating (001) layers, 4.3 Å apart. With its spins parallel, the net moment is 1.00 μB per formula unit, which counts the spin outside the spheres too.", "This is the lowest state found from five collinear starts. The list's distances and energies, per U, are from rougher runs with fewer k-points, on the structure relaxed from parallel spins. With the full k-points, and relaxed only where that promised a gain, this state lies 1.2 meV per U below parallel spins. Relaxing this order promised next to no gain, so its structure is the one to which the parallel start relaxed. The list leaves out the state without moments, which lies at +863.", "The electrons with a U may settle in several states, and this is the lowest that a search found in this cell."]}}